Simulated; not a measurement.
{"formula": "CsO2", "space_group": "I4/mmm", "property": "relaxed structure and ground state", "method": {"name": "r²SCAN+D4", "program": "dft", "in_general": "The crystal is relaxed with density functional theory in a plane-wave PAW code, using r²SCAN+D4, with spin. That is r²SCAN, a meta-GGA functional, with the D4 correction for dispersion forces. DFT starts from a learned potential's guess (PET-MAD or PET-OMat) where that lies near the starting structure, and from the starting structure too where the guess goes far. A few collinear magnetic orders are tried wherever a moment survives, and the relaxation keeps the starting symmetry unless such an order lowers it. All this is at 0 K, for perfectly ordered crystals, without zero-point energy, spin–orbit coupling or a Hubbard U. D4 adds an attraction between pairs of atoms, whose strength goes by their elements, their numbers of neighbours and their estimated charges, and a term for triples. For many elements the pairs' strength can change abruptly with the number of neighbours, which put steps of up to 40 meV per atom in the energies of their measured crystals as we scaled the cells. Such steps turned up with Be, Na, Mg, K, Ca, Cr, Mn, Fe, Co, Ni, Rb, Sr, Tc, Ru, Pd, In, Sn, Cs, Ba, Eu, Re, Os, Tl and Pb, though seldom with some of them. Smaller ones, of up to about 7 meV per atom, also turned up with some of the other elements, most often Mo and W."}, "notes": ["The dispersion term of r²SCAN+D4 can change abruptly with an atom's number of neighbours. As we scaled measured crystals' cells, this put steps of up to 5 meV per atom in the energies of some with Cs. We didn't check this crystal or its elements' references for such a step. One could make its cell and energy wrong."], "caution": "Some of these results are doubtful; see the notes after them.", "values": {"volume_Å3_per_atom": 23.75, "density_g_per_cm3": 3.84, "formation_energy_eV_per_atom": -0.973, "band_gap_eV": 0.28, "least_direct_gap_eV": 0.28, "magnetic_order": "antiferromagnetic", "net_spin_moment_μB_per_formula_unit": 0.0, "largest_atomic_spin_moment_μB": 0.31}, "structure": {"cell": {"a": 4.389, "c": 7.399}, "sites": [["Cs", "2a", 0, 0, 0], ["O", "4e", 0, 0, 0.41]], "relaxed_in": "r²SCAN+D4", "starting_structure": "a calculated one from the Materials Project", "before_relaxation": {"space_group": "I4/mmm", "cell": {"a": 4.366, "c": 7.254}, "sites": [["Cs", "2a", 0, 0, 0], ["O", "4e", 0, 0, 0.4077]]}}, "notes_on_the_results": {"notes": ["Relaxed CsO₂: space group I4/mmm, 3 atoms in the primitive cell, 23.75 Å³ per atom, 3.84 g/cm³", "Neighbours: Cs has 10 O (2 at 3.03 and 8 at 3.17 Å). O has 1 O at 1.33 Å and 5 Cs (1 at 3.03 and 4 at 3.17 Å).", "Formation energy: −0.973 eV per atom, from bcc Cs (space group Im-3m) and O₂ molecules.", "Magnetism: antiferromagnetic, with no net moment. Spins are parallel out to 1.33 Å, and opposed in half of the O–O pairs at 3.90 Å and in all at 4.39 Å. The spins form alternating (110) layers, 3.1 Å apart. The moments within atomic spheres, whose radii are about 0.4 of each atom's shortest bond and so grow with it, are O ±0.31 μB.", "This is the lowest state found from six collinear starts. On the structure relaxed from parallel spins, rougher runs with fewer k-points give the states these energies in meV per O, by the share of O–O pairs that are opposed: this order (half at 3.84 Å, all at 4.35 Å and none at 5.91 Å), −15.9; parallel, 0; half at 3.84 Å, all at 4.35 Å and all at 5.91 Å, +19.2; half at 3.84 Å, half at 4.35 Å and all at 5.91 Å, +19.9. With each relaxed and with the full k-points, this state lies 26 meV per O below parallel spins. The list leaves out further states, from +47 up.", "By our own fit to the orders' energies, the couplings compete. So a non-collinear order, which this search leaves out, may be lower on the undistorted crystal, although this order's distortion can make up for that.", "This order strains the crystal by up to 2.6%, which is averaged out in the structure above.", "Band gap (r²SCAN+D4): 0.28 eV, direct. That is in the zone of the magnetic cell, which is twice as large as the crystal's primitive cell and folds its bands."], "on_the_method": {"caveats": ["By our own fit to the orders' energies, the couplings compete. So a non-collinear order, which this search leaves out, may be lower on the undistorted crystal, although this order's distortion can make up for that."]}}, "run_times": {"this_calculation": ["r²SCAN+D4 single point, 9 runs: from 2 s (3 atoms, 245 k-points, light settings) to 49 s (12 atoms, 64 k-points, spin-polarised, light settings) on 4 vCPUs (Intel Xeon), summing to 1.8 min.", "r²SCAN+D4 single point (6 atoms, 1,728 k-points, spin-polarised): 39 s on 16 vCPUs (AMD EPYC).", "r²SCAN+D4 relaxation, 2 runs (spin-polarised): 43 s (3 atoms, 600 k-points, 5 steps) and 92 s (6 atoms, 128 k-points, 6 steps) on 4 vCPUs (Intel Xeon).", "r²SCAN+D4 relaxation, 2 runs (3 atoms, spin-polarised, 3 steps): 12 s (15×15×15 k-mesh) and 15 s (3,456 k-points) on 16 vCPUs (AMD EPYC).", "r²SCAN+D4 single point with band energies, 2 runs (6 atoms, 1,728 k-points, spin-polarised): 23 s (bands at 32 k-points) and 70 s (bands at 173 k-points) on 16 vCPUs (AMD EPYC).", "Together these used 58 vCPU-minutes."]}}